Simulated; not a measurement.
{"formula": "Ti4AuZnC2", "space_group": "P-6m2", "property": "relaxed structure and formation energy", "method": {"name": "r²SCAN", "program": "dft", "known_error": "On alloys and other crystals with few anions or none in our tests, it missed measured formation enthalpies by 0.05 eV per atom and volumes by 1.5% on average. Its competing phases and elements may have used any of our builds. Put on one zero, their energies agreed within 0.13 meV per atom in nine of ten, but about one magnetic run in fifty ended in another state."}, "notes": ["A learned potential took the relaxation's first steps, and DFT finished it. No distortion of lower symmetry was looked for, except any that an order of spins or orbitals brings, so the crystal may be unstable against one.", "The values with spin–orbit coupling rest on a further run, with no atom moved. All the others leave it out.", "The hull is built from a list of measured and predicted phases of these elements, in the same method. Most of those were relaxed by a learned potential and then loosely by DFT, which in a few left the potential's cell as it was.", "In our tests the cohesive energies of 22 transition metals missed by 0.4 eV per atom on average, and a compound carries its elements' errors in proportion.", "The states at the Fermi level are averaged over about 0.1 eV.", "A label such as Ti1 counts that element's sites, in the structure's order.", "Our list of phases has no other structure of this formula, so none was compared."], "structure": {"cell": {"a": 3.054, "c": 13.629}, "sites": [["Ti", "2g", 0, 0, 0.3353], ["Ti", "2h", "1/3", "2/3", 0.165], ["Au", "1a", 0, 0, 0], ["Zn", "1d", "1/3", "2/3", 0.5], ["C", "2i", "2/3", "1/3", 0.2507]], "relaxed_in": "r²SCAN", "before_relaxation": {"source": "a calculated one from the Open Quantum Materials Database", "space_group": "P-6m2", "cell": {"a": 3.061, "c": 13.714}, "sites": [["Ti", "2g", 0, 0, 0.3356], ["Ti", "2h", "1/3", "2/3", 0.1657], ["Au", "1a", 0, 0, 0], ["Zn", "1d", "1/3", "2/3", 0.5], ["C", "2i", "2/3", "1/3", 0.2511]]}}, "values": {"formation_energy_eV_per_atom": -0.675, "energy_above_hull_meV_per_atom": 56, "cohesive_energy_eV_per_atom": 5.53, "band_gap_eV": 0.0, "states_at_fermi_level_per_eV_per_atom": 0.68, "unenhanced_sommerfeld_coefficient_mJ_per_K2_per_mol_of_atoms": 1.59, "density_g_per_cm3": 7.21, "volume_Å3_per_atom": 13.76, "magnetic_order": "none", "list_of_orders": [{"order": "parallel spins", "energy_meV_per_magnetic_atom": -1.4}, {"order": "no moments", "energy_meV_per_magnetic_atom": 0}], "formation_energy_with_spin_orbit_eV_per_atom": -0.683, "band_gap_with_spin_orbit_eV": 0.0, "states_at_fermi_level_with_spin_orbit_per_eV_per_atom": 0.69, "dimensions_of_bonding": 3, "is_polar": false, "nearest_neighbours_Å": {"Ti–C": 2.11, "Ti–Zn": 2.85, "Ti–Au": 2.86}, "neighbours": {"Ti1": "3 C at 2.11 Å, 3 Zn at 2.85 Å and 9 Ti (3 at 2.91 and 6 at 3.05 Å)", "Ti2": "3 C at 2.11 Å, 3 Au at 2.86 Å and 9 Ti (3 at 2.91 and 6 at 3.05 Å)", "Au": "6 Ti at 2.86 Å and 6 Au at 3.05 Å [anticuboctahedron]", "Zn": "6 Ti at 2.85 Å and 6 Zn at 3.05 Å [anticuboctahedron]", "C": "6 Ti at 2.11 Å [CTi₆ octahedron]"}, "lowest_mixture_of_other_formulas": [{"formula": "Ti6C5", "space_group": "C2/m", "share_of_atoms": 0.393, "formation_energy_eV_per_atom": -0.984, "structure_is_from": "Alexandria"}, {"formula": "Ti3AuC", "space_group": "Pm-3m", "share_of_atoms": 0.268, "formation_energy_eV_per_atom": -0.721, "structure_is_from": "Alexandria"}, {"formula": "TiAuZn", "space_group": "P6_3/mmc", "share_of_atoms": 0.214, "formation_energy_eV_per_atom": -0.401, "structure_is_by_analogy": true}, {"formula": "Ti3Zn3C", "space_group": "Fd-3m", "share_of_atoms": 0.125, "formation_energy_eV_per_atom": -0.521, "structure_is_from": "the Materials Project"}], "energy_above_that_mixture_meV_per_atom": 56}, "notes_on_the_results": {"notes": ["Through its 3 C, each Ti shares edges with 3 Ti, and corners with 9 Ti (Ti–C–Ti 92 to 180°). That count leaves out Au and Zn.", "The formation energy is relative to ω-Ti (lower in r²SCAN than its usual form), fcc Au, hcp Zn and graphite.", "This is the lowest state found from seven collinear starts. The list's distances and energies, per magnetic atom, are from rougher runs with fewer k-points, on the structure relaxed from parallel spins. With the two compared states relaxed and with the full k-points, the lowest of them loses its moments. The atoms that count as magnetic here are half of the Ti."]}, "run_times": {"relaxation_and_ground_state": ["The learned potential PET-MAD, first guess at the structure, which DFT may not use (8 atoms): 15 s on 4 vCPUs (AMD EPYC).", "r²SCAN single point, 10 runs (8 atoms): from 14 s (432 k-points, light settings) to 73 s (1,024 k-points, spin-polarised) on 4 vCPUs (Intel Xeon), summing to 5.6 min.", "r²SCAN single point, 3 runs (16 atoms, spin-polarised, light settings): from 27 s (288 k-points) to 54 s (216 k-points) on 16 vCPUs (Intel Xeon), summing to 2.0 min.", "r²SCAN relaxation (8 atoms, 432 k-points, 6 steps): 33 s on 4 vCPUs (Intel Xeon).", "r²SCAN relaxation (8 atoms, 1,024 k-points, spin-polarised, 4 steps): 30 s on 16 vCPUs (Intel Xeon).", "r²SCAN single point with band energies (8 atoms, 507 k-points, bands at 164 k-points): 31 s on 4 vCPUs (Intel Xeon).", "r²SCAN single point with density of states (8 atoms, 300 k-points, 2,400-point k-mesh for the density of states): 26 s on 4 vCPUs (Intel Xeon).", "r²SCAN+SOC single point with density of states (8 atoms, 300 k-points, 2,400-point k-mesh for the density of states): 49 s on 16 vCPUs (Intel Xeon).", "Together these used 82 vCPU-minutes."]}}